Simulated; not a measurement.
{"formula": "Na2CdSiS4", "space_group": "I-4", "property": "spin–orbit splittings at the band edges", "method": {"name": "r²SCAN with spin–orbit coupling", "program": "dft", "known_error": "In our tests on 11 semiconductors with no atom heavier than tellurium, r²SCAN's split-off energies were typically 5% under the measured ones (in Carrier and Wei, arXiv:cond-mat/0403409), while its gaps are usually too narrow, and its spin splittings have had only one test against measurement (Sakano et al., arXiv:1205.3005)."}, "notes": ["The bands, and so the gap, were made self-consistent with spin–orbit coupling, with no atom moved.", "Coordinates of k are in the reciprocal axes of the conventional cell.", "The remaining notes are on the crystal's structure and ground state.", "The gap in r²SCAN is typically 20 to 30% too narrow, by our tests."], "structure": {"cell": {"a": 6.317, "c": 9.669}, "sites": [["Na", "2a", 0, 0, 0], ["Na", "2c", 0, 0.5, 0.25], ["Cd", "2b", 0, 0, 0.5], ["Si", "2d", 0, 0.5, 0.75], ["S", "8g", 0.192, 0.2867, 0.6339]], "relaxed_in": "r²SCAN", "starting_structure": "a calculated one, made by putting other elements into a structure from the Materials Project or the Crystallography Open Database and relaxing it with the learned potential PET-OMat"}, "values": {"r²SCAN_gap_without_the_coupling_eV": 3.25, "r²SCAN_gap_with_the_coupling_eV": 3.25, "valence_top_at": "zone-boundary point k = (0.5, 0.5, 0)", "conduction_bottom_at": "Γ", "valence_spin_splitting_meV": 0, "valence_spin_splitting_coefficient_α_eV_Å": "under 0.05", "conduction_spin_splitting_meV": 0, "conduction_spin_splitting_coefficient_α_eV_Å": "under 0.05"}, "ground_state": {"method": "r²SCAN", "program": "dft", "energy_above_hull_meV_per_atom": 20, "magnetic_order": "none"}, "notes_on_the_results": {"notes": ["Without the coupling, neither edge is a threefold level that lies clear of the other bands, so no split-off energy is given.", "Spins at the valence edge: the band's two branches lie within 1 meV of each other. Near the zone-boundary point k = (0.5, 0.5, 0) they have no splitting that is linear in k, or one with a coefficient under 0.05 eV Å. The fit gives about 0.027, which is too small to be resolved here.", "Spins at the conduction edge: the band's two branches lie within 1 meV of each other. Near Γ they have no splitting that is linear in k, or one with a coefficient under 0.05 eV Å.", "The remaining notes are on the crystal's structure and ground state.", "The crystal's relaxation began in space group C2 with 8 atoms in the primitive cell, and ended within 0.03 Å of the higher symmetry of space group I-4."]}, "run_times": {"this_property": ["r²SCAN+SOC single point with band energies (8 atoms, 48 k-points, with a search for the band edges over many further k-points): 14 s on 16 vCPUs (AMD EPYC)."]}}